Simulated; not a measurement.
{"formula": "Cs4PbCl6", "space_group": "R-3c", "property": "refractive index and optical absorption", "method": {"name": "r²SCAN+rVV10 by independent particles, moved to HSE06's gap, without excitons, local fields, phonons or spin–orbit coupling", "program": "dft", "known_error": "In our tests on 54 crystals with direct gaps over 1.2 eV, it missed the refractive index measured below the gap by 3% on average, while Abbe numbers were about a quarter too high, and absorption near the edge was often only half the measured."}, "notes": ["If p, d or f levels of Pb form a band edge, spin–orbit coupling mixes them, which can brighten a weak or forbidden transition, though not one that parity forbids, and can shrink the spread between polarisations.", "The onsets share the error of HSE06's gap. In our tests on ten halides of Tl or Pb, HSE06 without spin–orbit coupling missed the measured gap by 0.3 eV on average, either way.", "In our tests on five halides of Tl or Pb, HSE06's gap with the coupling was 0.4 to 1.0 eV narrower than the measured one.", "The remaining notes are on the crystal's structure and ground state.", "Without spin–orbit coupling, the gap in r²SCAN+rVV10 of a halide of Tl or Pb is typically about 10% too narrow.", "With spin–orbit coupling a gap in r²SCAN+rVV10 is usually too narrow, so it needn't be nearer the real one than the gap without."], "caution": "Some of these results are doubtful; see the notes after them.", "values": {"refractive_index_at_long_wavelengths": 1.72, "electronic_permittivity": 2.95, "refractive_index_at_589_nm": 1.75, "refractive_index_at_589_nm_by_polarisation": {"across c": 1.75, "along c": 1.76}, "birefringence_at_long_wavelengths": 0.01, "birefringence_at_589_nm": 0.011, "abbe_number": 31, "onset_of_direct_absorption_at_1_per_μm_eV": 5.26, "onset_above_band_gap_eV": 0.08, "onset_of_direct_absorption_at_10_per_μm_eV": 5.46, "direct_absorption_at_589_nm_per_μm": 0, "efficiency_of_an_ideal_solar_cell_0.5_μm_thick_by_direct_absorption_percent": 0.0}, "structure": {"cell": {"a": 13.037, "c": 16.576}, "sites": [["Cs", "6a", 0, 0, 0.25], ["Cs", "18e", 0.3738, 0, 0.25], ["Pb", "6b", 0, 0, 0], ["Cl", "36f", 0.0278, 0.1928, 0.3986]], "relaxed_in": "r²SCAN+rVV10", "starting_structure": "a calculated one from the Materials Project"}, "measured": ["The measured optical gap is 4.32 eV, the peak of the lowest exciton, at an unstated temperature, by optical absorption, on a pressed polycrystalline foil, taken here to be of the form with space group R-3c (Stojkovski and Szafrański, Inorganic Chemistry, 2024).", "A measured optical gap includes the effect of vibrations, which usually narrow it, by as much as 1 eV in the widest gaps. The exciton's binding lowers it too, and only some calculations include that. It can lie above a calculated one where the gap is indirect or forbidden, or where it is read from a Tauc plot, which depends on the kind of transition that is assumed."], "ground_state": {"method": "r²SCAN+rVV10", "program": "dft", "energy_above_hull_meV_per_atom": 0, "magnetic_order": "none"}, "notes_on_the_results": {"notes": ["Every transition is moved up by 0.63 eV, which makes the least direct gap 5.19 eV, as in HSE06. That is also its band gap, to within 0.02 eV.", "The transition across r²SCAN+rVV10's least direct gap, at Γ, is weak: its Kane energy 2|p|²/m is 0.53 eV, as a mean over polarisations (0.00 across c and 1.6 along c). The first transition at that point whose mean Kane energy is 1 eV or more lies 0.71 eV higher.", "Some polarisation reaches 1 per μm at 5.20 eV, and at 5.41 eV all of them do, a spread of 0.21 eV. By axis, it is first reached at 5.41 eV across c and 5.20 eV along c.", "Up to 12 eV, the mean ε₂, smoothed, has peaks of 3.7 at 5.7 eV, 5.7 at 6.9 eV and 3.0 at 10.1 eV.", "Spin–orbit coupling, which is left out, narrows the least direct gap by 0.72 eV, and may move the onsets by as much."]}, "run_times": {"this_property": ["HSE06 single point with band energies (22 atoms, 2×2×2 k-mesh, bands at 1 k-point): 23 s on 32 vCPUs (AMD EPYC).", "r²SCAN+rVV10 single point with independent-particle optics, 2 runs (22 atoms, 3×3×3 k-mesh): 64 s (1 k-point for the optics, 73 empty bands) and 13 min (137 empty bands) on 4 vCPUs (AMD EPYC).", "Together these used 70 vCPU-minutes."]}}